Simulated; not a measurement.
{"formula": "CsMnMo2O8", "space_group": "C2/m", "property": "magnetic ordering temperature, exchange couplings and magnons", "method": {"name": "r²SCAN+U (U = 1.7 eV on Mn and 2.7 eV on Mo) fit to collinear orders' energies, with a classical Monte Carlo", "program": "The DFT code and UppASD 6.0.2", "known_error": "On oxides and fluorides with a U it was mostly too low, and came within a quarter of the measured ordering temperature for 7 of 9 in our first test but only 1 of 11 in a second, where it gave 0.1 to 2 times the measured one, and it was far too high for a ferromagnetic iodide."}, "notes": ["These values belong to the calculated collinear order, which may well not be the real one, and another order would have others.", "The couplings are from the energies of collinear orders, with the relaxed crystal held. 10 runs were made, in cells of up to 24 atoms. The k-meshes have 24 points.", "The model leaves out anisotropy, which can hold a collinear order against a small gain.", "The Curie–Weiss temperature is much rougher than an ordering temperature, and can have the wrong sign where couplings compete.", "A coupling's neighbours are the number of such pairs that an atom of its first site has, on average.", "With the same couplings, quantum spins S would have mean-field and Curie–Weiss temperatures (S + 1)/S times as large as these classical ones.", "With a U the couplings and magnons may still be too strong. Classical spins order too low, which can hide that in the temperature.", "The remaining notes are on the crystal's structure and ground state.", "In our tests on oxides, the gap in r²SCAN with a U missed measured ones by 0.5 eV on average, and was about as often too wide as too narrow.", "r²SCAN+U can choose the wrong magnetic order, or give one to a crystal that really has none."], "caution": "Some of these results are doubtful; see the notes after them.", "structure": {"cell": {"a": 9.614, "b": 5.667, "c": 8.423, "beta": 91.5}, "sites": [["Cs", "2a", 0, 0, 0], ["Mn", "2c", 0, 0, 0.5], ["Mo", "4i", 0.3668, 0, 0.6887], ["O", "4i", 0.2198, 0, 0.5646], ["O", "4i", 0.3202, 0, 0.8853], ["O", "8j", 0.0297, 0.2387, 0.3423]], "relaxed_in": "r²SCAN+U (U = 1.7 eV on Mn and 2.7 eV on Mo)", "starting_structure": "a calculated one from the Open Quantum Materials Database"}, "values": {"neel_temperature_K": null, "mean_field_temperature_K": 14, "curie_weiss_temperature_K": -10, "model_keeps_the_order": false, "magnon_bandwidth_meV": null, "mean_spins_with_what_they_induce_μB": {"Mn": 4.0}, "chief_couplings": [{"pair": "Mn–Mn", "distance_Å": 5.58, "neighbours": 4, "spins": "half opposed", "J_meV": 0.22}, {"pair": "Mn–Mn", "distance_Å": 5.67, "neighbours": 2, "spins": "opposed", "J_meV": -1.77}]}, "ground_state": {"method": "r²SCAN+U", "program": "dft", "energy_above_hull_meV_per_atom": 4, "magnetic_order": "antiferromagnetic"}, "notes_on_the_results": {"notes": ["They are fitted to E = −Σ J e·e over pairs of unit vectors, so a positive J favours parallel spins. There are 3 couplings, out to 8.4 Å, which take in those of longer bonds. Of the couplings, 1 is too small to tell from none, and taken as none. The fit misses the energies by 0.00 meV per spin, where those energies span 4.0 meV per spin.", "All of one atom's couplings add up to: Mn +3.55 meV. In such a sum each counts as positive where it favours this order. In the model, parallel spins lie 3.1 meV per spin above this order, with the structure held.", "Cooled in UppASD, the model ends in a spiral or canted state, 0.01 meV per spin below this order. That gain is 0.7% of the cooled state's energy. In that state the Mn–Mn pairs at 5.58 Å that are opposed in this order have a mean cosine of −0.09, and the Mn–Mn pairs at 5.58 Å that are parallel in this order have a mean cosine of +0.17.", "In a classical Monte Carlo (UppASD) the cooled state orders at 0.97 K, against 14 K in mean field. Since that state isn't the collinear order that was calculated, only the mean-field figure, which is nearly the same for both, is given as a value. In two directions or three the order has next to no stiffness against a slow twist, since its couplings are weak there, or cancel. The Monte Carlo's figure then rests on what little holds the order together, and on the shape of the sample that was simulated, so it isn't given as a value. Whether and where the real crystal orders would also depend on quantum fluctuations and on the anisotropy, which is left out."]}, "run_times": {"this_property": ["r²SCAN+U single point, 10 runs (24 atoms, 24 k-points, spin-polarised): 7 to 17 s each on 16 vCPUs, summing to 1.9 min.", "UppASD, classical Heisenberg Monte Carlo temperature scan with the model's ground state and spin waves (2 spins and 6 couplings per cell, supercells of some thousands of spins): 26 s on 16 vCPUs (Intel Xeon).", "Together these used 38 vCPU-minutes."]}}